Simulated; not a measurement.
{"formula": "RbNaCd2Cl6", "space_group": "C2/c", "property": "relaxed structure and formation energy", "method": {"name": "r²SCAN+rVV10", "program": "dft"}, "notes": ["A learned potential took the relaxation's first steps, and DFT finished it. No distortion of lower symmetry was looked for, except any that an order of spins or orbitals brings, so the crystal may be unstable against one.", "The hull is built from a list of measured and predicted phases of these elements, in the same method. Most of those were relaxed by a learned potential and then loosely by DFT, which in a few left the potential's cell as it was.", "A label such as Cl1 counts that element's sites, in the structure's order.", "The formation energy is relative to bcc Rb, bcc Na, hcp Cd and Cl₂ molecules.", "Our list of phases has no other structure of this formula, so none was compared.", "The gap of a halide in r²SCAN+rVV10 is typically 25 to 35% too narrow, by our tests."], "structure": {"cell": {"a": 12.993, "b": 13.282, "c": 7.123, "beta": 95.61}, "sites": [["Rb", "4e", 0, 0.0907, 0.25], ["Na", "4e", 0, 0.7226, 0.25], ["Cd", "8f", 0.1862, 0.4101, 0.2875], ["Cl", "8f", 0.1123, 0.2766, 0.0877], ["Cl", "8f", 0.1252, 0.1106, 0.6599], ["Cl", "8f", 0.1342, 0.4263, 0.6191]], "relaxed_in": "r²SCAN+rVV10", "before_relaxation": {"source": "a calculated one from the Alexandria database", "space_group": "C2/c", "cell": {"a": 13.584, "b": 13.658, "c": 7.254, "beta": 97.49}, "sites": [["Rb", "4e", 0, 0.0963, 0.25], ["Na", "4e", 0, 0.7171, 0.25], ["Cd", "8f", 0.195, 0.4124, 0.2759], ["Cl", "8f", 0.1118, 0.2794, 0.0908], ["Cl", "8f", 0.1221, 0.106, 0.6704], ["Cl", "8f", 0.1427, 0.4274, 0.6036]]}}, "values": {"formation_energy_eV_per_atom": -1.663, "energy_above_hull_meV_per_atom": 111, "cohesive_energy_eV_per_atom": 2.91, "band_gap_eV": 3.78, "gap_is_direct": true, "least_direct_gap_eV": 3.78, "density_g_per_cm3": 2.96, "volume_Å3_per_atom": 30.58, "magnetic_order": "none", "dimensions_of_bonding": 3, "is_polar": false, "nearest_neighbours_Å": {"Cd–Cl": 2.41, "Na–Cl": 2.69, "Rb–Cl": 3.15}, "neighbours": {"Rb": "6 Cl (2 at 3.15, 2 at 3.21 and 2 at 3.23 Å) [RbCl₆ octahedron, angles 68 to 108°]", "Na": "6 Cl (2 at 2.69, 2 at 2.85 and 2 at 2.86 Å) [NaCl₆ octahedron, angles 78 to 95°]", "Cd": "4 Cl at 2.41 to 2.54 Å [CdCl₄ tetrahedron, angles 103 to 119°]", "Cl1": "1 Cd at 2.41 Å, 1 Na at 2.69 Å and 1 Rb at 3.15 Å", "Cl2": "1 Cd at 2.46 Å, 1 Na at 2.86 Å and 2 Rb at 3.21 and 3.23 Å", "Cl3": "2 Cd at 2.53 and 2.54 Å (116° apart) and 1 Na at 2.85 Å"}, "lowest_mixture_of_other_formulas": [{"formula": "RbCdCl3", "space_group": "Pnma", "share_of_atoms": 0.5, "formation_energy_eV_per_atom": -1.829, "structure_is_from": "the Materials Project"}, {"formula": "CdCl2", "space_group": "R-3m", "share_of_atoms": 0.25, "formation_energy_eV_per_atom": -1.429, "structure_is_from": "the Materials Project"}, {"formula": "Na6CdCl8", "space_group": "Fm-3m", "share_of_atoms": 0.25, "formation_energy_eV_per_atom": -2.006, "structure_is_from": "the Materials Project"}], "energy_above_that_mixture_meV_per_atom": 111}, "notes_on_the_results": {"notes": ["Through its 6 Cl, Na shares corners with 8 Cd. Through its 4 Cl, Cd shares corners with 4 Na and 2 Cd (Cd–Cl–Cd 116°). That count leaves out Rb.", "No moments survive from a start with parallel spins.", "The band gap is direct, at Γ. The valence bands are as high at the zone-boundary point k = (0, 1, 0), to within 0.01 eV. Here k is in the reciprocal axes of the conventional cell."], "on_the_method": {"known_error": "On compounds with a large volume per atom in our tests, it missed measured formation enthalpies by 0.06 eV per atom and volumes by 1.7% on average. Its competing phases and elements may have used any of our builds. Put on one zero, their energies agreed within 0.13 meV per atom in nine of ten, but about one magnetic run in fifty ended in another state."}}, "run_times": {"relaxation_and_ground_state": ["The learned potential PET-MAD, first guess at the structure, which DFT may not use (20 atoms): 14 s on 4 vCPUs (AMD EPYC).", "r²SCAN+rVV10 single point, 2 runs (20 atoms): 12 s (16 k-points, spin-polarised) and 13 s (64 k-points) on 16 vCPUs (Intel Xeon).", "r²SCAN+rVV10 relaxation (20 atoms, 16 k-points, 7 steps): 19 s on 16 vCPUs (Intel Xeon).", "r²SCAN+rVV10 single point with band energies, 2 runs (20 atoms, 16 k-points): 9 s (bands at 10 k-points) and 19 s (bands at 50 k-points) on 16 vCPUs (Intel Xeon).", "Together these used 20 vCPU-minutes."]}}